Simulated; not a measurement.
{"formula": "Cu2HgSnSe4", "space_group": "I-42m", "property": "band gap", "method": {"name": "HSE06, without phonons or spin–orbit coupling, but for the values that name the coupling", "program": "dft", "known_error": "In our tests on 80 compounds of Cu or Ag, HSE06 missed the measured gap by 0.35 eV on average, and was usually too narrow."}, "notes": ["The change that spin–orbit coupling makes to the gap is from HSE06 made self-consistent with it.", "The remaining notes are on the crystal's structure and ground state.", "r²SCAN puts Cu's and Ag's filled d levels too high, so such a compound's gap is typically 0.6 to 1.1 eV too narrow, and can close."], "caution": "Some of these results are doubtful; see the notes after them.", "values": {"band_gap_eV": 0.29, "gap_type": "direct", "valence_top_at": "Γ", "conduction_bottom_at": "Γ", "least_direct_gap_eV": 0.29, "band_gap_with_spin_orbit_eV": 0.22, "least_direct_gap_with_spin_orbit_eV": 0.22}, "measured": ["Measured: band gap 0.17 eV (tetragonal).", "Measured: band gap 0.17 eV (stannite, 300 K, direct)."], "structure": {"cell": {"a": 5.865, "c": 11.481}, "sites": [["Cu", "4d", 0, 0.5, 0.25], ["Hg", "2a", 0, 0, 0], ["Sn", "2b", 0, 0, 0.5], ["Se", "8i", 0.2426, 0.2426, 0.3582]], "relaxed_in": "r²SCAN", "starting_structure": "a measured one from the Crystallography Open Database"}, "ground_state": {"method": "r²SCAN", "program": "dft", "energy_above_hull_meV_per_atom": 0, "band_gap_eV": 0.0, "band_gap_with_spin_orbit_eV": 0.0, "magnetic_order": "none"}, "notes_on_the_results": {"notes": ["In so narrow a gap the coupling may have inverted the bands, which this calculation doesn't check."]}, "run_times": {"this_property": ["HSE06 single point with band energies, 3 runs (8 atoms, 75 k-points): from 41 s (bands at 2 k-points) to 2.7 min (bands at 3 k-points) on 16 vCPUs, summing to 4.2 min.", "HSE06 single point (8 atoms, 75 k-points): 24 s on 16 vCPUs (AMD EPYC).", "HSE06+SOC single point with band energies, 4 runs (8 atoms, 75 k-points): from 1.9 min (bands at 1 k-point) to 2.5 min (bands at 3 k-points) on 32 vCPUs (AMD EPYC), summing to 9.3 min.", "Together these used 6.2 vCPU-hours."]}}